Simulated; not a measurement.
{"formula": "Sc4InC2Bi", "space_group": "P-6m2", "property": "Bader charges", "method": {"name": "r²SCAN, with Bader's analysis of the density", "program": "our DFT code", "known_error": "In our tests on over 100 crystals, our DFT code's and VASP's mean charges of an element differed by 0.01 e in the median, and by about 0.3 e at most, in perchlorates, where our DFT code's match a calculation with all the electrons."}, "notes": ["A Bader charge is not an oxidation state: in a salt it's usually smaller, and in an alloy it also counts how the atoms share the space.", "Our own script averages the atoms' charges, and gives any maximum of the density on a bond between two like atoms of a non-metal or metalloid to those atoms.", "Electrons between the atoms, as in an electride, count as an atom's unless the density has a maximum there.", "The values leave out spin–orbit coupling."], "values": {"mean_charges_e": {"Sc": 1.64, "In": -1.11, "C": -2.26, "Bi": -0.91}, "mean_basin_volumes_Å3": {"Sc": 11.1, "In": 34.3, "C": 18.6, "Bi": 33.5}}, "structure": {"cell": {"a": 3.401, "c": 14.926}, "sites": [["Sc", "2g", 0, 0, 0.3308], ["Sc", "2h", "1/3", "2/3", 0.1699], ["In", "1a", 0, 0, 0], ["C", "2i", "2/3", "1/3", 0.2544], ["Bi", "1d", "1/3", "2/3", 0.5]], "relaxed_in": "r²SCAN", "starting_structure": "a calculated one from the Open Quantum Materials Database"}, "ground_state": {"method": "r²SCAN", "program": "our DFT code", "energy_above_hull_meV_per_atom": 1, "magnetic_order": "none"}, "run_times": {"this_property": ["Our DFT code, r²SCAN single point with Bader charges (8 atoms, 900 k-points): 24 s on 4 vCPUs (AMD EPYC)."]}}